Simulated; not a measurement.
{"formula": "Sr2Pd3GeSb4", "space_group": "P-4m2", "property": "band gap", "method": {"name": "HSE06, without phonons or spin–orbit coupling, but for the values that name the coupling", "program": "dft", "known_error": "In our tests HSE06 closed several narrow gaps, of up to 0.3 eV, and an optical one of 0.75 eV. A zero can also be false where the real crystal has a lower symmetry."}, "structure": {"cell": {"a": 4.767, "c": 10.679}, "sites": [["Sr", "2g", 0, 0.5, 0.2496], ["Pd", "1a", 0, 0, 0], ["Pd", "2g", 0, 0.5, 0.6217], ["Ge", "1b", 0.5, 0.5, 0], ["Sb", "1c", 0.5, 0.5, 0.5], ["Sb", "1d", 0, 0, 0.5], ["Sb", "2g", 0, 0.5, 0.868]], "relaxed_in": "r²SCAN", "starting_structure": "a calculated one from the Alexandria database"}, "values": {"band_gap_eV": 0.0, "band_gap_with_spin_orbit_eV": 0.0}, "ground_state": {"method": "r²SCAN", "program": "dft", "energy_above_hull_meV_per_atom": 76, "band_gap_eV": 0.0, "band_gap_with_spin_orbit_eV": 0.0, "magnetic_order": "none"}, "notes_on_the_results": {"notes": ["When HSE06 is made self-consistent with spin–orbit coupling, there is still no gap."]}, "run_times": {"this_property": ["HSE06 single point with band energies (10 atoms, 64 k-points, bands at 4 k-points): 47 s on 16 vCPUs (AMD EPYC).", "r²SCAN+SOC single point with band energies (10 atoms, 100 k-points, with a search for the band edges over many further k-points): 33 s on 16 vCPUs (AMD EPYC).", "HSE06+SOC single point with band energies (10 atoms, 64 k-points, bands at 3 k-points): 4.1 min on 32 vCPUs (AMD EPYC).", "Together these used 2.6 vCPU-hours."]}}